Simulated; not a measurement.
{"defect": "a vacancy of O", "place": "6.1 Å into the β-Ga₂O₃ from interface 2, β-Ga₂O₃(-201) over amorphous SiO₂", "stack": "amorphous SiO₂ on β-Ga₂O₃(-201)", "series": ["the O vacancy in a stack of amorphous SiO₂ on β-Ga₂O₃(-201), by its depth at interface 2, β-Ga₂O₃(-201) over amorphous SiO₂"], "model": "The clean cell has 249 atoms and is 10.6 × 10.6 Å in the plane. It repeats 14 Å of β-Ga₂O₃ and 13 Å of amorphous SiO₂, with no vacuum. The periodic stack has 14 Å of β-Ga₂O₃(-201), at its own lattice, and 13 Å of amorphous SiO₂, with two abrupt interfaces and no hydrogen. The glass was melted and quenched between the crystal's faces, with springs to keep the crystal whole, on the learned potential NEP89, and then annealed on the learned potential PET-MAD, while a restraint kept the layers from polarising along the normal. This one was chosen from 8 that r²SCAN relaxed, by their energies, gaps, built-in fields and odd coordinations. r²SCAN aged it by keeping whichever of 210 local disturbances lowered it, and relaxed its atoms and its period. In r²SCAN its highest filled orbital is a tail state, mostly on one O atom. It is one model of many possible local structures. In HSE06 the clean stack has filled states on O up to 0.4 eV over the crystal's valence edge, which can take a hole from a defect.", "method": "Plane-wave PAW DFT in our DFT code, with waves that fade out about a cutoff of 510 eV and end at 561, the one k-point (¼, ¼, ¼) and 0.01 eV of Gaussian smearing. The meta-GGA r²SCAN and the screened hybrid HSE06 each relaxed all the atoms, at a fixed lattice. The learned potential PET-MAD, which knows no charge, relaxed 52 starts near this site and proposed 20 forms. Rough neutral single points, and then the relaxed states' orbitals, suggested which charges could be stable with the Fermi level between about -0.2 and 4.4 eV on HSE06's scale below. No charge past ±4 was tried, nor past ±2 in a cell that differs from the clean one only by an O atom or an added H. r²SCAN relaxed the likeliest forms, and some that were built by rule, with the charge +2, +1, 0 or −1. In each charge that it held, it also relaxed any new form among the lowest two that another learned potential found from those forms and 32 or more distortions. That search had two rounds, whose starts and forms are counted together, repeats included. The second had more and other distortions, and handed up to twice as many forms to r²SCAN. In the end, in the model of the images, one Gaussian and its dipole were replaced, unless that gave a lower energy, by three Gaussian charges of either sign, at the defect's centre and 4 Å above and below it, which add up to its own and are fitted to the far atoms' potential. The forms were then ranked again. HSE06 relaxed the lowest of them and further starts, with the charge +2, +1, 0 or −1. Each charge's lowest state was then solved again, in every functional, with a free spin and a search for lower electronic states. A charge counts only if it stays at the defect. Its periodic images are removed by this study's own solution of Komsa and Pasquarello's model, with a Gaussian charge and a fitted dipole between layers of calculated permittivity, lined up at the far atoms. As a check, HSE06 relaxed each state again in a cell of twice the area, without that search. A layer's band edges are calculated apart, in the same functional on a k-mesh, and lined up by the potential at its inner atoms. They are the bulk material's, and lack a thin layer's confinement, though a monolayer's are those of the lone sheet. A crystal's have r²SCAN's shift from spin–orbit coupling, which nothing else has, and a glass's lie in the tails of its bands. No energy has vibrations or temperature.", "known_errors": "Against 10 measured levels of dangling bonds at Si and SiC under SiO₂, HSE06 was 0.58 eV off on average (28% of the gap). That failed our check, as it did no better between like cases than predicting no change. On Si its +1/0 levels were on average 0.31 eV too low (28%), and its 0/−1 levels 0.13 eV too high (12%). On SiC those of a C adatom over a second-layer C, which may not be the measured centre, were 2.01 eV too high (62%). Against 46 measured levels of main-group defects in bulk crystals, placed in the middle of such stacks' channels, HSE06 gave a value for 43, and was 0.13 eV off on average (7% of the gap). That missed our marks, but beat predicting no change between like cases. Against 24 measured levels of transition metals placed likewise, HSE06 was 0.18 eV off on average (13% of the gap). That passed our check. Against 9 measured levels in insulators, which are less surely assigned, HSE06 gave a value for 7, and was 0.54 eV off on average (8% of the insulator's calculated gap), mostly too low. That missed our marks, but beat predicting no change between like cases. Against 36 measured valence offsets at insulators, HSE06 was 0.73 eV off on average (36% of their size), mostly too low. That missed our marks, but beat predicting no change between like cases. HSE06's isotropic hyperfine couplings were a median of 22% from 9 measured ones. That missed our marks, but beat predicting no change between like cases. This stack's HSE06 barrier for holes from β-Ga₂O₃ into amorphous SiO₂, as a mean over its interfaces, is 0.39 eV (39%) under the median of 3 laboratories' measurements, which span 0.8 eV. A 4×4 k-mesh moved r²SCAN's formation energies of seven defects by up to 0.03 eV (about 1%) in a stack on Si that is 12 Å wide, and a Si vacancy's by 0.18 eV (about 5%) in one of 11 Å. The search for forms had one round unless the method says two, and it can miss a lower one, above all in a glass. After one round, a harder search put some charge over 0.1 eV lower in r²SCAN in 18 of 70 random defects, by 0.55 eV on average (19% of those formation energies) and up to 1.3. After two, a third round did so in 8 of 50 others, by 0.47 eV on average (23% of those formation energies) and up to 1.0. A state with fewer than two unpaired electrons had our DFT code's light search for lower electronic states, and its standard one lowered none of 180 such states. In 139 defects, VASP's r²SCAN levels on the same structures differed by 0.02 eV on average (0.8% of the first layer's HSE06 gap).", "conventions": "Edges, levels and orbitals count from each functional's own valence edge of β-Ga₂O₃, where that layer comes nearest to the defect. A formation energy has the Fermi level there, and exchanges atoms with O₂ molecules. Atoms keep their numbers in the clean stack. The near atoms' places count from the defect's centre, with z across the layers. Each is at its periodic image nearest that, so a bond may cross the cell's edge. An IAO charge is an atom's charge in our DFT code's intrinsic atomic orbitals. A distortion includes any shift of whole layers against each other, which so small a cell can exaggerate.", "the_site_in_the_clean_stack_in_HSE06": {"atoms": [{"atom": "O63", "bonds_angstrom": ["Ga 1.832", "Ga 1.991", "Ga 2.097", "Ga 2.102"], "bond_angles_degrees": [93.6, 98.3, 99.2, 114.7, 121.6, 124.1], "iao_charge": -0.73}], "distances_between_its_neighbours_angstrom": [3.06, 3.09, 3.12, 3.22, 3.44, 3.47]}, "band_edges_eV": {"HSE06": {"β-Ga₂O₃": {"valence": 0.0, "conduction": 4.19}, "amorphous SiO₂": {"valence": -0.41, "conduction": 7.06}}, "HISS": {"β-Ga₂O₃": {"valence": 0.0, "conduction": 5.35}, "amorphous SiO₂": {"valence": -0.42, "conduction": 8.13}}, "TASK": {"β-Ga₂O₃": {"valence": 0.0, "conduction": 4.22}, "amorphous SiO₂": {"valence": -0.47, "conduction": 8.03}}, "r²SCAN": {"β-Ga₂O₃": {"valence": 0.0, "conduction": 3.02}, "amorphous SiO₂": {"valence": -0.38, "conduction": 5.98}}, "G₀W₀ from HSE06, in the bulk crystal, on HSE06's scale, with no like correction to the defect's levels": {"known_error": "G₀W₀'s edges aren't shown to be better than the hybrids'. It has no vertex terms or vibrations, its gap of Si is 1.41 eV, or 26% over the 1.12 measured at room temperature, and a start from r²SCAN made seven crystals' gaps 6 to 15% narrower.", "β-Ga₂O₃": {"valence": -1.09, "conduction": 4.38}}}, "lowest held charges as the Fermi level rises through the gap of β-Ga₂O₃": {"HSE06": ["+2", "0"], "HISS": ["+2", "0"], "TASK": ["+2", "0"], "r²SCAN": ["+2", "0"]}, "charge_transition_levels": [{"charges": "+2/+1", "eV": {"HSE06": 3.05, "HISS": 3.62, "TASK": 2.56, "r²SCAN": 2.13}, "against β-Ga₂O₃": {"in the gap": ["HSE06", "HISS", "TASK", "r²SCAN"]}, "in_HSE06": {"both_charges_can_be_the_lowest": false, "mass_weighted_distortion_angstrom_root_u": 16.3, "note": "The two charges differ in their bonds, so the distortion and any relaxation energy include that rebonding, which may have a barrier.", "from the edges of β-Ga₂O₃, eV": {"over_valence": 3.05, "under_conduction": 1.14}, "from the edges of amorphous SiO₂, eV": {"over_valence": 3.46, "under_conduction": 4.01}, "at the fixed atoms of charge +1": {"vertical_level_eV": 1.04, "relaxation_energy_eV": 2.01}, "eV in a cell of twice the area": 3.03}}, {"charges": "+2/0", "eV": {"HSE06": 2.81, "HISS": 3.46, "TASK": 2.28, "r²SCAN": 1.93}, "against β-Ga₂O₃": {"in the gap": ["HSE06", "HISS", "TASK", "r²SCAN"]}, "in_HSE06": {"both_charges_can_be_the_lowest": true, "mass_weighted_distortion_angstrom_root_u": 19.7, "note": "The two charges differ in their bonds, so the distortion and any relaxation energy include that rebonding, which may have a barrier.", "from the edges of β-Ga₂O₃, eV": {"over_valence": 2.81, "under_conduction": 1.38}, "from the edges of amorphous SiO₂, eV": {"over_valence": 3.22, "under_conduction": 4.25}, "eV in a cell of twice the area": 2.81}}, {"charges": "+1/0", "eV": {"HSE06": 2.57, "HISS": 3.29, "TASK": 2.01, "r²SCAN": 1.72}, "against β-Ga₂O₃": {"in the gap": ["HSE06", "HISS", "TASK", "r²SCAN"]}, "in_HSE06": {"both_charges_can_be_the_lowest": false, "mass_weighted_distortion_angstrom_root_u": 4.6, "note": "The two charges differ in their bonds, so the distortion and any relaxation energy include that rebonding, which may have a barrier.", "from the edges of β-Ga₂O₃, eV": {"over_valence": 2.57, "under_conduction": 1.62}, "from the edges of amorphous SiO₂, eV": {"over_valence": 2.98, "under_conduction": 4.49}, "at the fixed atoms of charge +1": {"vertical_level_eV": 3.79, "relaxation_energy_eV": 1.22}, "at the fixed atoms of charge 0": {"vertical_level_eV": 1.23, "relaxation_energy_eV": 1.34}, "eV in a cell of twice the area": 2.58}}], "U = E(q+1) + E(q−1) − 2E(q), in eV, by q": {"+1": {"HSE06": -0.48, "HISS": -0.34, "TASK": -0.55, "r²SCAN": -0.41}}, "charge_states": [{"charge": "+2", "formation_energy_eV": {"HSE06": -1.24, "HISS": -2.1, "r²SCAN": 0.75}, "in_HSE06": {"net_spin_moment_mu_B": 0, "atoms": [{"atom": "Ga17", "bonds_angstrom": {"O105": 1.796, "O92": 1.799, "O99": 1.808, "O131": 1.959}, "bond_angles_degrees": [89.8, 90.1, 111.9, 116.5, 119.2, 123.6], "iao_charge": 1.14, "iao_charge_in_the_clean_stack": 1.14}, {"atom": "Ga27", "bonds_angstrom": {"O84": 1.848, "O76": 1.92, "O74": 1.937, "O66": 2.02, "O69": 2.025}, "iao_charge": 1.14, "iao_charge_in_the_clean_stack": 1.12}, {"atom": "Ga34", "bonds_angstrom": {"O72": 1.842, "O88": 1.91, "O78": 1.92, "O69": 1.961, "O65": 2.07}, "iao_charge": 1.14, "iao_charge_in_the_clean_stack": 1.12}, {"atom": "Ga33", "bonds_angstrom": {"O79": 1.859, "O81": 1.889, "O78": 1.923, "O66": 1.95, "O68": 2.125}, "iao_charge": 1.13, "iao_charge_in_the_clean_stack": 1.12}, {"atom": "Ga2", "bonds_angstrom": {"O143": 1.821, "O148": 1.835, "O131": 1.931, "O188": 2.041}, "bond_angles_degrees": [95.4, 96.5, 101.7, 110.8, 120.5, 127.9], "iao_charge": 1.2, "iao_charge_in_the_clean_stack": 1.18}, {"atom": "O105", "bonds_angstrom": {"Ga17": 1.796, "Ga11": 1.905, "Ga12": 1.927}, "bond_angles_degrees": [112.2, 113.8, 116.0], "iao_charge": -0.74, "iao_charge_in_the_clean_stack": -0.74}], "distances_across_the_defect_angstrom": {"Ga34–Ga33": 3.34, "Ga27–Ga34": 3.39, "Ga27–Ga33": 3.43, "Ga17–Ga27": 4.52, "Ga17–Ga33": 4.69, "Ga17–Ga34": 4.69}, "new_bonds_angstrom": {"Ga2–O188": 2.04, "Ga17–O131": 1.96}, "broken_bonds_angstrom": {"Ga2–O105": 3.18}, "largest_move_of_a_host_atom_angstrom": {"within 5 Å": 1.24, "beyond": 1.21}, "included_correction_for_periodic_images_eV": 0.53, "near_atoms_angstrom": {"Ga27": [1.26, -1.37, 1.1], "Ga33": [0.39, 1.95, 1.15], "Ga34": [-1.99, -0.39, 1.15], "O66": [1.44, 0.48, 1.9], "O69": [-0.58, -1.52, 1.93], "O78": [-1.21, 1.19, 1.9], "O74": [2.64, -0.68, -0.08], "O76": [0.55, -2.72, -0.05], "O81": [-0.58, 2.78, -0.24], "O88": [-2.8, 0.61, -0.26], "O99": [-1.55, -0.58, -2.43], "O92": [0.55, 1.54, -2.46], "O68": [2.14, 2.11, -0.05], "O65": [-2.19, -2.12, 0.02], "Ga17": [0.06, -0.09, -3.06], "Ga24": [-2.27, 2.29, -0.8], "Ga19": [-1.97, -2.26, -1.83], "O105": [1.3, -1.38, -3.18], "O84": [2.26, -2.42, 2.25], "O79": [1.09, 3.37, 2.12], "O72": [-3.46, -1.01, 2.06], "O131": [-0.79, 0.75, -4.61], "Ga12": [0.56, -3.04, -3.83], "Ga11": [2.93, -0.81, -4.01], "O143": [-0.28, -1.93, -5.27], "O148": [1.83, 0.21, -5.39], "Ga2": [0.15, -0.29, -5.94], "O188": [-0.55, -0.42, -7.85]}}, "change of HSE06's formation energy in a cell of twice the area, eV": 0.01}, {"charge": "+1", "formation_energy_eV": {"HSE06": 1.81, "HISS": 1.53, "r²SCAN": 2.88}, "in_HSE06": {"net_spin_moment_mu_B": 1, "atoms": [{"atom": "Ga17", "bonds_angstrom": {"O92": 1.834, "O99": 1.846, "O105": 1.931}, "bond_angles_degrees": [97.1, 97.5, 107.2], "iao_charge": 0.83, "iao_charge_in_the_clean_stack": 1.14}, {"atom": "Ga27", "bonds_angstrom": {"O84": 1.868, "O76": 1.928, "O74": 1.953, "O66": 2.013, "O69": 2.023}, "iao_charge": 1.07, "iao_charge_in_the_clean_stack": 1.12}, {"atom": "Ga34", "bonds_angstrom": {"O72": 1.853, "O88": 1.901, "O78": 1.928, "O69": 1.959, "O65": 2.074}, "iao_charge": 1.11, "iao_charge_in_the_clean_stack": 1.12}, {"atom": "Ga33", "bonds_angstrom": {"O79": 1.871, "O81": 1.879, "O78": 1.931, "O66": 1.944, "O68": 2.135}, "iao_charge": 1.1, "iao_charge_in_the_clean_stack": 1.12}], "distances_across_the_defect_angstrom": {"Ga17–Ga27": 3.22, "Ga34–Ga33": 3.31, "Ga27–Ga34": 3.33, "Ga27–Ga33": 3.36, "Ga17–Ga33": 3.64, "Ga17–Ga34": 3.69}, "largest_move_of_a_host_atom_angstrom": {"within 5 Å": 0.19, "beyond": 0.07}, "hirshfeld_spins": {"Ga17": 0.41, "Ga27": 0.08, "O92": 0.07, "O99": 0.07}, "hyperfine_couplings_MHz": [{"atom": "Ga17", "isotope": "Ga-69", "isotropic": 2719.9, "principal_values": [2635.7, 2639.0, 2884.9]}, {"atom": "Ga27", "isotope": "Ga-69", "isotropic": 61.7, "principal_values": [54.3, 54.6, 76.2]}, {"atom": "O99", "isotope": "O-17", "isotropic": -48.7, "principal_values": [-71.2, -37.8, -37.0]}, {"atom": "O74", "isotope": "O-17", "isotropic": -51.8, "principal_values": [-66.6, -44.8, -44.1]}], "localised_orbitals": [{"eV": 1.59, "spin": "up", "filling": 1.0, "share_on_the_near_atoms": 0.85, "largest_shares": {"Ga17": 0.39, "O92": 0.07, "O99": 0.07, "O74": 0.06}}, {"eV": 3.45, "spin": "down", "filling": 0.0, "share_on_the_near_atoms": 0.77, "largest_shares": {"Ga17": 0.31, "Ga27": 0.06, "O92": 0.05, "O99": 0.05}}, {"eV": 5.61, "spin": "up", "filling": 0.0, "share_on_the_near_atoms": 0.4, "largest_shares": {"Ga17": 0.07, "Ga34": 0.07, "Ga33": 0.06, "O78": 0.04}}], "included_correction_for_periodic_images_eV": 0.07, "near_atoms_angstrom": {"Ga17": [0.29, -0.21, -1.79], "Ga27": [1.25, -1.32, 1.08], "Ga34": [-1.94, -0.38, 1.14], "Ga33": [0.42, 1.94, 1.15], "O66": [1.48, 0.5, 1.92], "O69": [-0.56, -1.52, 1.95], "O78": [-1.18, 1.2, 1.94], "O74": [2.68, -0.66, -0.09], "O76": [0.57, -2.72, -0.05], "O99": [-1.43, -0.61, -2.35], "O88": [-2.78, 0.63, -0.23], "O81": [-0.56, 2.8, -0.2], "O92": [0.67, 1.48, -2.4], "O65": [-2.18, -2.13, 0.04], "O68": [2.2, 2.15, -0.02], "Ga24": [-2.26, 2.32, -0.77], "Ga19": [-1.95, -2.28, -1.82], "O105": [1.22, -1.19, -3.16], "O84": [2.26, -2.38, 2.23], "O72": [-3.42, -1.0, 2.07], "O79": [1.11, 3.37, 2.14]}}, "change of HSE06's formation energy in a cell of twice the area, eV": -0.01}, {"charge": "0", "formation_energy_eV": {"HSE06": 4.38, "HISS": 4.81, "r²SCAN": 4.6}, "in_HSE06": {"net_spin_moment_mu_B": 0, "atoms": [{"atom": "Ga17", "bonds_angstrom": {"O92": 1.893, "O99": 1.902, "O105": 2.185, "Ga27": 2.806}, "bond_angles_degrees": [85.8, 85.9, 99.7, 104.5, 127.2, 132.1], "iao_charge": 0.62, "iao_charge_in_the_clean_stack": 1.14}, {"atom": "Ga27", "bonds_angstrom": {"O76": 1.936, "O74": 1.957, "O84": 1.961, "O66": 2.056, "O69": 2.064, "Ga17": 2.806}, "iao_charge": 0.98, "iao_charge_in_the_clean_stack": 1.12}, {"atom": "Ga34", "bonds_angstrom": {"O72": 1.878, "O88": 1.905, "O78": 1.94, "O69": 1.951, "O65": 2.066}, "iao_charge": 1.08, "iao_charge_in_the_clean_stack": 1.12}, {"atom": "Ga33", "bonds_angstrom": {"O81": 1.885, "O79": 1.897, "O66": 1.937, "O78": 1.941, "O68": 2.116}, "iao_charge": 1.08, "iao_charge_in_the_clean_stack": 1.12}], "distances_across_the_defect_angstrom": {"Ga17–Ga27": 2.81, "Ga27–Ga34": 3.19, "Ga27–Ga33": 3.22, "Ga34–Ga33": 3.25, "Ga17–Ga33": 3.27, "Ga17–Ga34": 3.31}, "new_bonds_angstrom": {"Ga17–Ga27": 2.81}, "largest_move_of_a_host_atom_angstrom": {"within 5 Å": 0.36, "beyond": 0.07}, "localised_orbitals": [{"eV": 1.72, "spin": "both", "filling": 1.0, "share_on_the_near_atoms": 0.85, "largest_shares": {"Ga17": 0.34, "Ga27": 0.09, "O92": 0.07, "O99": 0.06}}, {"eV": 5.91, "spin": "both", "filling": 0.0, "share_on_the_near_atoms": 0.45, "largest_shares": {"Ga17": 0.08, "Ga34": 0.06, "Ga33": 0.06, "O78": 0.04}}], "included_correction_for_periodic_images_eV": -0.02, "near_atoms_angstrom": {"Ga17": [0.19, -0.12, -1.47], "Ga27": [1.18, -1.23, 0.91], "Ga34": [-1.88, -0.39, 1.09], "Ga33": [0.44, 1.89, 1.1], "O66": [1.53, 0.52, 1.93], "O69": [-0.57, -1.55, 1.95], "O78": [-1.16, 1.19, 1.96], "O99": [-1.41, -0.59, -2.38], "O74": [2.77, -0.66, -0.08], "O76": [0.57, -2.8, -0.05], "O88": [-2.77, 0.65, -0.23], "O81": [-0.57, 2.81, -0.21], "O92": [0.66, 1.45, -2.43], "O65": [-2.17, -2.13, 0.03], "O68": [2.21, 2.14, -0.03], "Ga24": [-2.26, 2.34, -0.77], "Ga19": [-1.95, -2.25, -1.84], "O105": [1.23, -1.2, -3.06], "O84": [2.21, -2.32, 2.18], "O72": [-3.38, -0.98, 2.06], "O79": [1.11, 3.34, 2.12]}}, "change of HSE06's formation energy in a cell of twice the area, eV": 0.0, "higher_forms_without_the_electronic_search": {"r²SCAN": [{"eV_higher": 1.21, "net_spin_moment_mu_B": 0, "new_bonds_angstrom": {"Ga17–O131": 1.87, "Ga17–O143": 2.21, "Ga17–O148": 2.26}, "broken_bonds_angstrom": {"Ga2–O105": 3.5, "Ga2–O131": 3.42}}]}}], "to_add_to_HSE06's_formation_energies_eV": {"with O from β-Ga₂O₃ that is in equilibrium with the element Ga": -3.27}, "charges_tried_and_not_held": {"HSE06": {"−1": "an electron lay in the stack's own empty states, wholly or in part"}, "r²SCAN": {"−1": "an electron lay in the stack's own empty states, wholly or in part"}}, "agreement_of_the_functionals": {"formation_energies_of_one_sign": "2 of 3"}, "run_times": ["r²SCAN relaxation in our DFT code, 15 runs (248 to 249 atoms): 51 to 636 s each on 16 vCPUs (AMD EPYC, AMD EPYC 9755, Intel Xeon, Intel Xeon 6975P-C).", "search of the defect's forms with the learned potential PET-MAD, 2 runs (248 atoms): 286 to 316 s each on 16 vCPUs (AMD EPYC).", "r²SCAN single point with a search for lower states in our DFT code, 4 runs (248 to 249 atoms): 101 to 458 s each on 16 vCPUs (AMD EPYC, Intel Xeon).", "r²SCAN rough single points on the proposed forms in our DFT code, 3 runs (248 atoms): 76 to 138 s each on 16 vCPUs (AMD EPYC 9755).", "relaxations with a learned potential, and not DFT, 6 runs (248 atoms): 7 to 15 s each on one shared H100.", "HSE06 relaxation in our DFT code, 5 runs (248 to 249 atoms): 275 to 1,609 s each on 16 vCPUs (AMD EPYC, Intel Xeon).", "HSE06 single point with a search for lower states in our DFT code (249 atoms): 37 s on one H200.", "HSE06 single point with a search for lower states in our DFT code, 6 runs (248 atoms): 34 to 87 s each on one H100.", "HISS single point with a search for lower states in our DFT code, 4 runs (248 to 249 atoms): 48 to 83 s each on one H100.", "TASK single point with a search for lower states in our DFT code, 3 runs (248 atoms): 12 to 14 s each on one H100.", "TASK single point with a search for lower states in our DFT code (249 atoms): 143 s on 16 vCPUs (AMD EPYC).", "r²SCAN relaxation in our DFT code (249 atoms): 14 s on one H100.", "HSE06 relaxation in our DFT code (498 atoms): 26 s on one H200.", "HSE06 relaxation in our DFT code, 3 runs (497 atoms): 38 to 64 s each on one H100."]}